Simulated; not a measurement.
{"formula": "Co(NH3)3(CN)3", "space_group": "R-3", "property": "band gap", "method": {"name": "HSE06, without phonons or spin–orbit coupling, but for the values that name the coupling", "program": "dft", "known_error": "In our tests on crystals of molecules or rare-gas atoms, HSE06's gap was 2 to 4.6 eV narrower than our G₀W₀'s and 3.8 narrower than one measured band gap, though 0.3 above one edge of absorption."}, "notes": ["If this gap lies between the filled and the empty d levels of Co, HSE06 may overstate it, since in pyrite it sets such levels over 1 eV farther apart than GW does (Zhang and Jiang, 2021, Front. Chem. 9, 747972).", "Coordinates of k are in the reciprocal axes of the conventional cell.", "The remaining notes are on the crystal's structure and ground state.", "r²SCAN puts the magnetic metals Cr, Fe and Co too low in energy beside many of their compounds, so this crystal's energy above the hull may be too high."], "values": {"band_gap_eV": 5.96, "gap_type": "direct", "valence_top_at": "zone-boundary point k = (0.5, 0.5, 0)", "conduction_bottom_at": "zone-boundary point k = (0.5, 0.5, 0)", "least_direct_gap_eV": 5.96, "band_gap_with_spin_orbit_eV": 5.89}, "structure": {"cell": {"a": 10.746, "c": 10.573}, "sites": [["Co", "3a", 0, 0, 0], ["Co", "3b", 0, 0, 0.5], ["C", "18f", 0.0144, 0.1495, 0.1006], ["N", "18f", 0.0249, 0.1595, 0.6081], ["N", "18f", 0.0249, 0.2424, 0.1646], ["H", "18f", 0.0111, 0.7779, 0.4337], ["H", "18f", 0.0307, 0.8755, 0.3091], ["H", "18f", 0.0983, 0.871, 0.6331]], "relaxed_in": "r²SCAN+rVV10", "starting_structure": "a measured one from the Crystallography Open Database"}, "ground_state": {"method": "r²SCAN+rVV10", "program": "dft", "energy_above_hull_meV_per_atom": 64, "band_gap_eV": 3.7, "magnetic_order": "none"}, "notes_on_the_results": {"notes": ["The gap with spin–orbit coupling is HSE06's, less the 0.07 eV that the coupling takes from the gap in r²SCAN on this structure."]}, "run_times": {"this_property": ["HSE06 single point with band energies (38 atoms, 3×3×3 k-mesh, bands at 4 k-points): 19 s on 16 vCPUs (AMD EPYC).", "r²SCAN single point, 2 runs (38 atoms): 7 s (54 k-points) and 13 s (128 k-points) on 16 vCPUs (Intel Xeon).", "r²SCAN single point with band energies, 2 runs (38 atoms, 54 k-points): 8 s (bands at 26 k-points) and 9 s (bands at 32 k-points) on 16 vCPUs (Intel Xeon).", "r²SCAN+SOC single point with band energies (38 atoms, 54 k-points, with a search for the band edges over many further k-points): 18 s on 16 vCPUs (Intel Xeon).", "Together these used 20 vCPU-minutes.", "Of these, the runs added for a study of the band edges with spin–orbit coupling (methods run: r²SCAN, r²SCAN+SOC) used 15 vCPU-minutes.", "A calculation may also rest on runs that weren't added for it."]}}